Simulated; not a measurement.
{"formula": "Tl3ThBr7", "space_group": "Cm", "property": "core-level shift in X-ray photoemission", "of": {"line": "Br 3d", "reference": "BiOBr, in space group 129"}, "method": {"name": "r²SCAN without spin–orbit coupling, with a core electron taken out of one atom in a supercell of 44 atoms, and the valence electrons relaxed (ΔSCF). Our own script subtracts the reference crystal's result", "program": "VASP 6.6.1, with our DFT code and pydefect 0.10.1 for a charged supercell's images", "known_error": "Our only tests on halogens were five lines of Cl, Br and I in semiconductors without moments, whose shifts lay from 0.3 eV below rough measured ones to 1.7 above them."}, "notes": ["The hole leaves the supercell charged. The screening part includes a correction of +0.43 eV for its periodic images, with the electrons' permittivity of 4.0 to 4.2 that our DFT code gives in r²SCAN.", "Counted from the valence band's top, as the known error's measurements of such crystals are too, a shift tells as much of that top as of the atom's charge. Counted from the Fermi level, as most spectra are, the line would lie higher by up to that top's real distance from the conduction band. The top is r²SCAN's, whose error differs between kinds of state, so a small shift between two crystals with unlike tops may be the functional's.", "The reference is counted from its valence band's top, so the shift is higher than it would be from its Fermi level, by up to its gap. The reference's hole is corrected for its periodic images, and that is subtracted with it.", "The sites of Br are numbered as the structure lists them, and a value without a site is the mean over its atoms.", "A positive shift is a higher binding energy than the reference's. The initial-state part is from the level's depth in the ground state, and the screening part is positive where the hole is screened less well than in the reference. Satellites, vibrations and surfaces are left out.", "The level's depth is from the crystal's own cell, and the screening part from two runs of the supercell with the same settings, with the hole and without. There the hole's atom is a species of its own, and the others may have softer PAW files.", "The reference was calculated at its measured structure.", "The remaining notes are on the crystal's structure and ground state.", "Without spin–orbit coupling, the gap in r²SCAN+rVV10 of a halide of Tl or Pb is typically about 10% too narrow.", "With spin–orbit coupling a gap in r²SCAN+rVV10 is usually too narrow, so it needn't be nearer the real one than the gap without."], "caution": "The crystal's structure or ground state is in some doubt; see the notes after the results.", "structure": {"cell": {"a": 11.266, "b": 9.731, "c": 8.947, "beta": 126.73}, "sites": [["Tl", "2a", 0, 0, 0], ["Tl", "4b", -0.008, 0.2962, 0.3848], ["Th", "2a", 0.4311, 0, 0.828], ["Br", "2a", 0.1172, 0, 0.471], ["Br", "2a", 0.2725, 0, -0.0172], ["Br", "2a", 0.6454, 0, 0.754], ["Br", "4b", 0.1308, 0.3172, 0.1431], ["Br", "4b", 0.3751, 0.2724, 0.6589]], "relaxed_in": "r²SCAN+rVV10", "starting_structure": "a calculated one from the Alexandria database"}, "values": {"binding_energy_from_the_valence_band_top_eV": 66.87, "binding_energy_shift_eV": 0.57, "initial_state_part_eV": 0.22, "screening_part_eV": 0.35, "binding_energy_from_the_valence_band_top_by_site_eV": {"Br1": 66.94, "Br2": 67.1, "Br3": 67.13, "Br4": 66.72, "Br5": 66.72}, "binding_energy_shift_by_site_eV": {"Br1": 0.64, "Br2": 0.8, "Br3": 0.83, "Br4": 0.42, "Br5": 0.42}, "initial_state_part_by_site_eV": {"Br1": 0.34, "Br2": 0.41, "Br3": 0.47, "Br4": 0.08, "Br5": 0.07}, "screening_part_by_site_eV": {"Br1": 0.3, "Br2": 0.39, "Br3": 0.36, "Br4": 0.34, "Br5": 0.35}, "counted_from": "the valence band's top", "reference_counted_from": "the valence band's top"}, "ground_state": {"method": "r²SCAN+rVV10", "program": "our DFT code", "energy_above_hull_meV_per_atom": 48, "magnetic_order": "none"}, "notes_on_the_results": {"notes": ["The binding energy is that of Br 3d5/2, on a scale that puts BiOBr at 66.3 eV, which we worked out from the spectra of Bhachu et al., 2016. That value is good only to about half an eV.", "The remaining notes are on the crystal's structure and ground state.", "The crystal's relaxation moved far from the starting structure."]}, "run_times": {"this_property": ["Our DFT code, r²SCAN DFPT permittivity and Born charges with their ground state (11 atoms, 24 k-points, further k-points of its own for the field's response): 45 s on 16 vCPUs (Intel Xeon).", "Our DFT code, r²SCAN DFPT permittivity and Born charges with their ground state (6 atoms, 144 k-points, further k-points of its own for the field's response): 27 s on 4 vCPUs (Intel Xeon Platinum 8259CL).", "pydefect, image-charge correction, 2 runs: 1 to 2 s each on 4 vCPUs (AMD EPYC).", "Its runs, timed or not, include those on its reference."]}}